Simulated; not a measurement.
{"formula": "Y3Al5O12", "space_group": "Ia-3d", "property": "point defect", "of": {"defect": "Al vacancy", "site": ["Al", "24d", 0.375, 0, 0.25]}, "method": {"name": "HSE06 supercell at one k-point, with the atoms relaxed from where r²SCAN left them after a search in PBEsol, and corrected for its size, with r²SCAN's changes of energy in a larger supercell of 160 atoms", "program": "VASP 6.6.1, with our DFT code for the band gap and the permittivities, and pydefect 0.10.1 for the correction", "known_error": "This sort of defect wasn't checked systematically, but donors' levels deeper than 0.1 eV were 0.3 eV from measured ones on average, and anion vacancies' 0.5 eV; it binds localised holes less deeply than our study in r²SCAN, by up to 2 eV in the widest gaps; those tests had no larger supercell and no relaxation in the hybrid."}, "notes": ["An element's sites are numbered in the order in which the structure lists them.", "The remaining notes are on the crystal's structure and ground state.", "The gap in r²SCAN is typically 20 to 30% too narrow, by our tests."], "caution": "Some of these results are doubtful; see the notes after them.", "values": {"stable_charges": null, "transition_levels": null}, "structure": {"cell": {"a": 12.01}, "sites": [["Y", "24c", 0.125, 0, 0.25], ["Al", "16a", 0, 0, 0], ["Al", "24d", 0.375, 0, 0.25], ["O", "96h", 0.0307, 0.0504, 0.6489]], "relaxed_in": "r²SCAN", "starting_structure": "a measured one from the Crystallography Open Database"}, "ground_state": {"method": "r²SCAN", "program": "our DFT code", "energy_above_hull_meV_per_atom": 0, "magnetic_order": "none"}, "notes_on_the_results": {"notes": ["Charges from +3 to −3 were calculated, in a supercell of 80 atoms whose images lie 10.4 Å apart. There, at one mean-value k-point, away from Γ, VASP relaxed 99 defect structures with PBEsol, and then, with r²SCAN, the best at each charge that the defect held. A relaxation stops, often at its first step in the second functional, once it is predicted to gain under 4 meV more in the first or 8 meV in the second, and that gain is counted. One that runs out of steps may have up to 50 meV left. The size correction (after Kumagai and Oba) uses a static permittivity of 11.1. Each of two sites of Al had its own search through the charges. The numbers here are for the site Al2, on which the defect costs least in r²SCAN, to within 0.1 eV, in mid-gap.", "VASP then relaxed the perfect cell and eight of the defect's structures in HSE06, on the same lattice. The perfect cell's atoms moved by up to 0.01 Å, which gained 0.02 eV, and the defect's structures were given the same moves beforehand. The valence-band top is the perfect cell's highest level, moved by r²SCAN's step from its k-point to the true top. The gap of 6.31 eV is HSE06's by our DFT code on r²SCAN's structure, plus the 0.05 eV by which relaxing widened it at the cell's k-point.", "With r²SCAN, VASP also relaxed the states that are stable or nearly so in a larger supercell, of 160 atoms whose images lie 12.0 Å apart, and corrected them likewise. That changed their energies by +0.07 eV at +3, +0.07 eV at +2, +0.06 eV at +1, +0.13 eV at 0, −0.02 eV at −2 and −0.05 eV at −3. HSE06 wasn't run in that cell, and its energies at those charges are given the same changes.", "Its levels in HSE06 aren't settled, since not every run finished soundly.", "Counting from the valence-band top, the study from r²SCAN's energies, in HSE06's gap of 6.26 eV on r²SCAN's structure, has (+3/+2) at 0.96 eV; (+2/+1) at 1.42 eV; (+1/−2) unsettled at 2.06 eV; (−2/−3) at 3.00 eV. That study's energy at a charge of −2 isn't plain r²SCAN's, whose self-interaction tends to spread a carrier. The trapped hole's energy is taken from its orbital, as calculated in the same structure without that carrier. Not all of that study's levels are settled.", "These further numbers aren't settled. By HSE06's own states, at +3, +2, +1, 0, −1, −2 and −3, (+3/+1) lies 1.27 eV above the valence-band top, (+1/−2) lies 2.30 eV above the valence-band top and (−2/−3) lies 2.50 eV above the valence-band top."]}, "run_times": {"this_property": ["Our DFT code, r²SCAN single point (80 atoms, 3×3×3 k-mesh): 9 s on 16 vCPUs (AMD EPYC).", "Our DFT code, HSE06 single point with band energies (80 atoms, 2×2×2 k-mesh, bands at 1 k-point): 2.5 min on 32 vCPUs (AMD EPYC).", "Our DFT code, r²SCAN single point with band energies (80 atoms, 3×3×3 k-mesh, bands at 4 k-points): 14 s on 16 vCPUs (AMD EPYC).", "Our DFT code, r²SCAN DFPT Γ-point phonons, permittivity and Born charges with their ground state (80 atoms, 3×3×3 k-mesh, further k-points of its own for the field's response): 4.8 min on 16 vCPUs (AMD EPYC).", "pydefect, finite-size charge corrections, 127 runs: 2 to 5 s each on 4 vCPUs, summing to 4.9 min.", "Its runs, timed or not, include those on the perfect crystal, and the semilocal search for the defect's structures."]}}